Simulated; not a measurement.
{"material": "amorphous SiO₂/largely crystalline HfO₂ with an oxide layer of 75% Na and 25% Ti", "family": "dipole layers between amorphous silica and largely crystalline hafnia", "design": {"dopant": "Ti", "codopant": "Na", "share": 75}, "added_cations_1e14_per_cm2": {"Na": 5.44, "Ti": 1.81}, "method": "Learned potentials made this structure. NEP89 quenched the two films, and PET-MAD relaxed them, and then, with every mass set to 25 u, melted the middle of the stack at 5000 K, held it at 3200 K for 4.5 ps, cooled it to 1400 K in 9 ps and then to 100 K, and relaxed it. r²SCAN at 500 eV (PAW, Γ point, dipole correction) then relaxed it for up to 12 steps, towards 0.12 eV/Å. Atoms tagged 0 stayed where the potentials put them, and those tagged 2 moved as one body. The undoped stacks' and crystalline oxides' values were calculated beforehand in the DFT code, with the same PAW files. A threshold shift is the vacuum step of a blank, which is the same stack with a layer of HfO₂, less this stack's.", "check_against_measurements": "This method missed its check: for six elements, differences between mean shifts were 0.32 V off, where 0.25 was allowed and predicting no change gives 0.44. That supports a large change's direction, and not its size. The other quantities are unchecked. No measured shift was compared for Na. Measured with Ti alone, in other stacks: about +0.25 V for 1 nm of its oxide (Maeng et al., Applied Physics Letters 96, 082905, 2010).", "limits": "There is no silicon channel, gate metal or fixed charge, and the layer was put at the interface by hand. The potentials have no explicit long-range electrostatics. PET-MAD's energies favour large dipoles more than r²SCAN's do, so it probably exaggerates differences between layers. The slab's free faces can set its gap. The melt's height is fixed by an assumed volume for each oxide, which the added thickness mostly repeats.", "note": "This is one small glass. Its step scatters from glass to glass by 0.6 to 1.2 V, depending on the layer, so only the mean of many is a prediction. A state's shares are as the DFT code divides it among the atoms, and another division would give other shares.", "zero_of_the_shifts": "The blank only adds HfO₂ to HfO₂, which should shift nothing, yet its vacuum step lies 0.26 ± 0.05 V from that of the stack with no layer, for an unknown cause. So the zero of these shifts is unsure by about that much, and those from the blank were mostly more negative than the measured ones.", "threshold_shift_of_all_cells_V": {"mean": -1.309, "standard_error": 0.075, "cells": 128, "mean_from_the_stack_with_no_layer": -1.045}, "r2SCAN": {"vacuum_step_hafnia_less_silica_eV": -0.052, "slab_gap_eV": 3.356, "highest_filled_state_shares": {"Si": 0.0, "O": 0.95, "Hf": 0.05, "Na": 0.0, "Ti": 0.0}, "lowest_empty_state_shares": {"Si": 0.01, "O": 0.28, "Hf": 0.08, "Na": 0.01, "Ti": 0.63}, "threshold_shift_V": -1.475, "largest_force_left_eV_per_angstrom": 0.09, "dopants": {"Na": {"effective_coordination_number": 4.04, "oxygen_bond_angstrom": 2.38, "share_of_its_oxygens_on_Si": 0.62, "share_of_its_oxygens_on_Hf": 0.43}, "Ti": {"effective_coordination_number": 3.62, "oxygen_bond_angstrom": 1.817, "share_of_its_oxygens_on_Si": 0.33, "share_of_its_oxygens_on_Hf": 0.67}}, "Si_O_Si_bridges": 44, "oxygens_on_one_Si": 8, "O_O_bonds": 0}, "structure_from_the_learned_potentials": {"cell_angstrom": [10.5, 10.5, 28.0], "elements": "Si O O O O O O O O O Si O Si O O Si Si Si O O O O Si O O O O O Si O O Si O O O Si Si O O O O O O O O Si O Si O O Si Si Si O Si Si Si Si O O Si O O Si O O O Si O O Si O O O Hf Hf Hf O O Hf Hf O O O O Hf O O O Hf O O Hf O O O Hf O O Hf Hf Hf O Hf O O O O Hf O Hf O O O Hf Hf O O O O Hf O Hf O Hf O O O O Hf O O O O O O O Hf O O O O Hf Hf Na O O O O Ti O O O Na Ti Na Na Na Na", "tags": "101111111000101100001001001001001111110001001000101111111000110011000111211211111111222211121212121221211221222221112122212122121222112111211222111111111111111", "positions_angstrom": [[6.851, 4.203, 12.367], [1.604, 3.578, 8.425], [8.66, 1.762, 9.508], [1.175, 2.167, 10.746], [7.137, 5.764, 12.05], [7.783, 9.65, 9.527], [7.291, 0.614, 11.546], [4.932, 5.511, 10.557], [5.119, 10.256, 10.441], [5.848, 6.997, 8.788], [1.526, 3.075, 6.892], [8.261, 9.441, 5.161], [8.2, 1.899, 11.033], [1.726, 1.472, 6.826], [9.148, 7.481, 12.093], [2.381, 7.869, 10.614], [8.939, 3.014, 5.807], [4.393, 4.19, 6.834], [9.164, 0.213, 7.284], [5.529, 4.785, 5.775], [3.826, 9.074, 15.974], [5.599, 0.946, 5.989], [9.341, 0.075, 5.666], [0.852, 9.872, 15.397], [7.541, 5.536, 7.345], [2.897, 3.779, 6.228], [0.739, 3.609, 12.975], [0.413, 10.182, 5.404], [8.28, 0.438, 8.604], [3.256, 8.28, 11.992], [4.138, 5.215, 8.067], [7.196, 8.347, 5.793], [2.991, 3.891, 10.745], [6.719, 8.375, 11.432], [10.311, 10.42, 9.649], [0.084, 0.566, 14.576], [0.998, 9.548, 9.195], [5.191, 3.764, 12.394], [1.435, 9.415, 7.644], [3.192, 10.084, 5.756], [8.231, 4.339, 5.104], [9.452, 1.921, 12.029], [5.116, 2.912, 7.53], [6.744, 0.899, 8.319], [8.172, 6.739, 9.73], [7.1, 5.345, 5.785], [7.702, 2.66, 6.83], [7.386, 6.855, 8.289], [2.575, 9.74, 9.932], [7.171, 6.848, 5.105], [2.279, 2.804, 9.767], [4.529, 6.254, 9.197], [0.527, 2.199, 12.232], [7.455, 3.323, 11.168], [3.919, 0.088, 9.421], [7.797, 7.119, 11.362], [6.668, 9.834, 10.704], [1.708, 10.411, 6.388], [7.702, 8.119, 7.322], [9.097, 1.572, 5.015], [4.08, 4.678, 11.609], [3.686, 5.632, 12.863], [4.488, 10.1, 7.985], [6.295, 1.896, 7.128], [0.918, 8.066, 9.874], [1.022, 0.964, 13.21], [5.653, 8.899, 5.811], [4.717, 10.113, 6.376], [10.487, 3.394, 6.318], [3.357, 1.628, 9.378], [2.732, 6.945, 12.812], [3.33, 7.265, 9.455], [4.726, 5.93, 22.985], [1.184, 5.604, 19.17], [1.212, 3.859, 14.912], [6.165, 9.433, 21.458], [10.455, 2.333, 17.644], [3.712, 2.338, 19.22], [1.049, 9.667, 19.288], [7.896, 0.589, 18.808], [5.326, 5.836, 17.27], [9.376, 4.069, 17.324], [6.489, 2.452, 19.304], [6.4, 5.898, 19.259], [2.285, 5.932, 22.934], [0.915, 2.432, 21.453], [9.977, 9.432, 22.985], [5.05, 0.683, 21.167], [4.162, 4.302, 17.83], [5.208, 2.464, 17.722], [8.902, 9.143, 18.509], [10.299, 7.682, 21.17], [5.115, 9.608, 17.547], [5.052, 7.681, 21.171], [5.444, 5.412, 15.332], [10.301, 4.183, 21.169], [0.179, 9.636, 17.516], [2.285, 2.432, 22.926], [6.211, 7.742, 17.321], [8.831, 4.18, 22.562], [6.168, 2.432, 21.463], [7.911, 4.159, 18.843], [9.977, 5.931, 22.984], [7.552, 7.687, 18.894], [0.822, 7.714, 16.959], [5.051, 4.18, 21.17], [2.326, 0.679, 20.971], [1.422, 3.924, 17.105], [0.916, 5.933, 21.459], [2.285, 9.435, 22.931], [3.579, 4.179, 22.559], [7.536, 2.434, 22.941], [7.579, 4.177, 20.978], [3.428, 6.613, 16.906], [2.494, 3.995, 18.915], [0.156, 5.75, 17.455], [7.578, 0.687, 20.978], [1.129, 2.495, 19.33], [7.578, 7.681, 20.977], [4.726, 9.431, 22.982], [3.579, 0.68, 22.556], [9.316, 0.696, 17.247], [6.165, 5.93, 21.46], [5.392, 2.513, 15.6], [3.58, 7.68, 22.56], [7.535, 9.435, 22.931], [6.476, 9.479, 19.316], [2.329, 4.183, 20.972], [1.399, 0.817, 17.406], [8.83, 7.681, 22.561], [9.979, 2.43, 22.982], [10.299, 0.681, 21.167], [8.898, 6.22, 18.407], [0.138, 5.482, 15.365], [4.726, 2.429, 22.985], [3.797, 9.408, 18.917], [4.047, 0.858, 17.27], [2.689, 0.555, 18.925], [7.536, 5.933, 22.933], [0.216, 2.103, 15.375], [6.677, 4.165, 17.307], [2.328, 7.681, 20.976], [0.916, 9.432, 21.457], [8.831, 0.681, 22.561], [9.505, 9.808, 11.901], [7.109, 3.724, 13.86], [3.148, 3.592, 14.646], [2.164, 7.255, 14.266], [8.959, 2.364, 19.088], [2.554, 7.829, 16.016], [9.138, 0.103, 14.174], [1.731, 6.567, 11.572], [6.554, 0.675, 17.334], [7.472, 1.358, 15.008], [5.002, 3.854, 14.548], [8.132, 4.76, 15.483], [10.262, 7.593, 14.12], [10.328, 6.182, 10.529], [2.992, 0.682, 15.285]]}, "structure_after_r2SCAN": {"cell_angstrom": [10.5, 10.5, 28.0], "elements": "Si O O O O O O O O O Si O Si O O Si Si Si O O O O Si O O O O O Si O O Si O O O Si Si O O O O O O O O Si O Si O O Si Si Si O Si Si Si Si O O Si O O Si O O O Si O O Si O O O Hf Hf Hf O O Hf Hf O O O O Hf O O O Hf O O Hf O O O Hf O O Hf Hf Hf O Hf O O O O Hf O Hf O O O Hf Hf O O O O Hf O Hf O Hf O O O O Hf O O O O O O O Hf O O O O Hf Hf Na O O O O Ti O O O Na Ti Na Na Na Na", "tags": "101111111000101100001001001001001111110001001000101111111000110011000111211211111111222211121212121221211221222221112122212122121222112111211222111111111111111", "positions_angstrom": [[6.912, 4.173, 12.319], [1.604, 3.578, 8.425], [8.698, 1.755, 9.48], [1.198, 2.117, 10.726], [7.157, 5.752, 12.047], [7.788, 9.642, 9.509], [7.305, 0.634, 11.507], [4.975, 5.45, 10.527], [5.132, 10.226, 10.446], [5.848, 6.997, 8.788], [1.526, 3.075, 6.892], [8.261, 9.441, 5.161], [8.23, 1.911, 11.004], [1.726, 1.472, 6.826], [9.202, 7.428, 12.073], [2.377, 7.817, 10.614], [8.939, 3.014, 5.807], [4.393, 4.19, 6.834], [9.164, 0.213, 7.284], [5.529, 4.785, 5.775], [3.968, 8.773, 16.047], [5.599, 0.946, 5.989], [9.341, 0.075, 5.666], [0.815, 9.673, 15.334], [7.541, 5.536, 7.345], [2.897, 3.779, 6.228], [0.878, 3.448, 13.022], [0.413, 10.182, 5.404], [8.28, 0.438, 8.604], [3.254, 8.236, 11.979], [4.138, 5.215, 8.067], [7.196, 8.347, 5.793], [3.02, 3.854, 10.742], [6.77, 8.375, 11.441], [10.322, 10.394, 9.665], [0.105, 0.414, 14.546], [1.02, 9.537, 9.208], [5.263, 3.71, 12.356], [1.435, 9.415, 7.644], [3.192, 10.084, 5.756], [8.231, 4.339, 5.104], [9.47, 1.952, 12.008], [5.116, 2.912, 7.53], [6.744, 0.899, 8.319], [8.178, 6.733, 9.72], [7.1, 5.345, 5.785], [7.702, 2.66, 6.83], [7.386, 6.855, 8.289], [2.59, 9.728, 9.927], [7.171, 6.848, 5.105], [2.293, 2.782, 9.764], [4.545, 6.233, 9.204], [0.562, 2.094, 12.222], [7.491, 3.344, 11.069], [3.931, 0.076, 9.428], [7.831, 7.1, 11.365], [6.693, 9.828, 10.703], [1.708, 10.411, 6.388], [7.702, 8.119, 7.322], [9.097, 1.572, 5.015], [4.139, 4.616, 11.595], [3.744, 5.598, 12.811], [4.488, 10.1, 7.985], [6.295, 1.896, 7.128], [0.93, 8.045, 9.868], [0.991, 0.784, 13.125], [5.653, 8.899, 5.811], [4.717, 10.113, 6.376], [10.487, 3.394, 6.318], [3.376, 1.616, 9.365], [2.767, 6.881, 12.79], [3.337, 7.232, 9.459], [4.983, 5.634, 22.994], [1.427, 5.324, 19.188], [1.41, 3.654, 14.947], [6.422, 9.138, 21.468], [10.678, 2.062, 17.661], [3.947, 2.049, 19.216], [1.261, 9.409, 19.27], [8.114, 0.322, 18.814], [5.569, 5.541, 17.278], [9.619, 3.81, 17.371], [6.729, 2.17, 19.304], [6.653, 5.6, 19.263], [2.541, 5.636, 22.943], [1.171, 2.137, 21.463], [10.234, 9.136, 22.994], [5.307, 0.387, 21.177], [4.416, 4.038, 17.904], [5.424, 2.186, 17.736], [9.112, 8.864, 18.485], [10.556, 7.387, 21.18], [5.327, 9.33, 17.581], [5.308, 7.386, 21.181], [5.666, 5.173, 15.339], [10.557, 3.887, 21.178], [0.371, 9.37, 17.505], [2.541, 2.137, 22.936], [6.397, 7.46, 17.346], [9.088, 3.885, 22.572], [6.425, 2.136, 21.473], [8.135, 3.875, 18.857], [10.234, 5.636, 22.994], [7.769, 7.412, 18.909], [1.055, 7.464, 16.981], [5.307, 3.885, 21.18], [2.583, 0.384, 20.981], [1.657, 3.642, 17.108], [1.172, 5.637, 21.468], [2.541, 9.14, 22.941], [3.835, 3.884, 22.569], [7.792, 2.139, 22.95], [7.835, 3.882, 20.987], [3.63, 6.239, 16.897], [2.723, 3.709, 18.93], [0.379, 5.499, 17.5], [7.835, 0.392, 20.988], [1.382, 2.184, 19.329], [7.834, 7.386, 20.986], [4.982, 9.136, 22.992], [3.835, 0.385, 22.566], [9.519, 0.441, 17.264], [6.422, 5.635, 21.47], [5.553, 2.287, 15.594], [3.836, 7.385, 22.57], [7.792, 9.14, 22.941], [6.708, 9.202, 19.324], [2.585, 3.888, 20.982], [1.624, 0.529, 17.358], [9.086, 7.386, 22.57], [10.236, 2.135, 22.992], [10.556, 0.386, 21.176], [9.13, 5.969, 18.419], [0.354, 5.268, 15.408], [4.983, 2.134, 22.995], [4.034, 9.151, 18.962], [4.261, 0.572, 17.268], [2.896, 0.28, 18.926], [7.792, 5.637, 22.943], [0.37, 1.902, 15.375], [6.915, 3.871, 17.3], [2.584, 7.386, 20.986], [1.172, 9.136, 21.466], [9.088, 0.386, 22.571], [9.552, 9.758, 11.922], [7.23, 3.604, 13.766], [3.343, 3.5, 14.601], [2.241, 7.132, 14.263], [9.198, 2.088, 19.111], [2.764, 7.482, 16.053], [9.137, 0.047, 14.125], [1.731, 6.518, 11.57], [6.762, 0.402, 17.341], [7.448, 1.047, 15.059], [5.198, 3.638, 14.543], [8.384, 4.364, 15.483], [10.374, 7.425, 14.148], [10.343, 6.133, 10.498], [2.996, 0.335, 15.428]]}, "run_times": ["melt and quench of 2 cells with the learned potential PET-MAD, 64 runs (159 atoms): 2,550 to 6,234 s each on 4 vCPUs (AMD EPYC, Intel Xeon).", "r²SCAN relaxation, 128 runs (159 atoms): 99 to 938 s each on 16 vCPUs (AMD EPYC, Intel Xeon).", "HSE06 single point, 4 runs (159 atoms): 542 to 815 s each on 16 vCPUs (AMD EPYC, Intel Xeon)."]}